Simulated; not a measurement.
{"formula": "Pd5Pt2Cu5", "space_group": "C2/m", "property": "orbital make-up of the electronic states", "method": {"name": "r²SCAN, with Löwdin's projections of the states", "program": "our DFT code", "known_error": "In our tests on 61 crystals, our DFT code and VASP agreed within 0.05 eV on a centre and 1 point on a share nine times in ten, but another choice of orbitals often changes a share by 10 to 60% of itself, and typically moves a centre by 0.1 eV, or by 0.3 for an early metal's d and 0.7 for a metal's p."}, "notes": ["Our DFT code projects the states on free atoms' orbitals, made orthogonal by Löwdin's method, and our own script averages over energy, so counts and shares are approximate.", "A shell's centre is the mean energy of the middle 80% of its filled states, over all its element's atoms, and its marks are the means around their 10% and 90% points. Its count includes its share of the bonds, so a formally empty shell has one too.", "Energies are from the Fermi level, and states are counted down to −12 eV. A shell may have gaps between its marks, so its centre is a mean and needn't be a level. Weight in a distant band can pull a mark far out, and the centre too.", "Densities of states are of both spins, and are converged to about 5%, except beside narrow peaks and in dips. Those at the Fermi level are averaged over about 0.1 eV, so beside a steep edge they take in its tail.", "The rest of the states lies in shells that aren't named, such as most elements' outer s, or in no orbital, as between the atoms. Most metals' empty p shells aren't projected on, so their neighbours' counts and shares take in part of that weight.", "These states are calculated without spin–orbit coupling, which would split Pt 5d."], "values": {"filled_shells": {"Pd 4d": {"electrons_per_atom": 9.4, "centre_eV": -2.68, "lower_mark_eV": -4.8, "upper_mark_eV": -0.6}, "Pt 5d": {"electrons_per_atom": 9.1, "centre_eV": -3.01, "lower_mark_eV": -5.3, "upper_mark_eV": -0.5}, "Cu 3d": {"electrons_per_atom": 9.8, "centre_eV": -2.22, "lower_mark_eV": -3.9, "upper_mark_eV": -0.9}}, "states_at_the_fermi_level_per_eV_per_atom": 0.73, "mean_states_per_eV_per_atom_in_ranges_from_the_fermi_level": {"−1.5 to 0 eV": 1.75, "−0.3 to 0 eV": 1.15, "0 to 0.3 eV": 0.52, "0 to 1.5 eV": 0.32}, "shares_at_the_fermi_level_percent": {"Pd 4d": 43, "Pt 5d": 29, "Cu 3d": 16, "the rest": 12}, "states_at_the_fermi_level_per_eV_per_atom_of_its_element": {"Pd 4d": 0.75, "Pt 5d": 1.29, "Cu 3d": 0.27}}, "structure": {"cell": {"a": 11.552, "b": 3.709, "c": 8.558, "beta": 116.54}, "sites": [["Pd", "2a", 0, 0, 0], ["Pd", "4i", 0.0829, 0, 0.7543], ["Pd", "4i", 0.2451, 0, 0.2405], ["Pt", "4i", 0.1627, 0, 0.4963], ["Cu", "2d", 0, 0.5, 0.5], ["Cu", "4i", 0.3328, 0, 0.0018], ["Cu", "4i", 0.4171, 0, 0.7517]], "relaxed_in": "r²SCAN", "starting_structure": "a calculated one from the Alexandria database"}, "ground_state": {"method": "r²SCAN", "program": "our DFT code", "energy_above_hull_meV_per_atom": 36, "magnetic_order": "none"}, "notes_on_the_results": {"notes": ["Within 1.5 eV of the Fermi level the density of states, per eV and atom and averaged over about 0.1 eV, is highest (2.35) at the lower end of that range. Within 1.5 eV of the Fermi level it is lowest (0.25) at +1.15 eV."]}, "run_times": {"this_property": ["Our DFT code, r²SCAN single point with density of states (12 atoms, 11×11×11 k-mesh, 19×19×19 k-mesh for the density of states): 7.9 min on 16 vCPUs (AMD EPYC)."]}}